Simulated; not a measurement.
{"formula": "Ca2Ni3RuSi4", "space_group": "P-4m2", "property": "optical response and colour of a metal", "method": {"name": "r²SCAN", "program": "dft", "known_error": "In our tests on 21 metals, its reflectance near 633 nm missed the measured one by 4 percentage points in the median, but by 19 to 28 in copper, TiN and AuAl₂, and in an earlier test by 38 in VN."}, "notes": ["The spectrum is that of independent particles, without local fields or spin–orbit coupling. The free electrons' damping isn't calculated, but taken as 0.1 eV. The transitions between bands are smeared by 0.1 eV, and their lifetimes, which would smooth peaks and dips, are left out.", "A reflectance is a flat surface's at normal incidence, and the colour is that of its mirror reflection in daylight. They and ε are means over polarisations. The film is free-standing and has that mean ε, and the sunlight is AM1.5G. The sphere is far smaller than the wavelength, and a value for a range is a mean over photon energy.", "The lowest plasmon is taken as the first energy at which ε₁ rises through zero with an ε₂ under 2, or under 5 if that zero is sharp. The strongest peak of energy loss can lie far higher. Over 8 eV ε₁ often grazes zero, so the plasmon can be many eV wide, and another zero could have counted. Its energy hasn't been tested against measurement."], "values": {"unscreened_plasma_energy_of_free_electrons_eV": 4.23, "least_unscreened_plasma_energy_over_polarisations_eV": 3.34, "polarisation_of_plasmon_and_onset": "across c", "lowest_plasmon_eV": 17.31, "interband_onset_eV": null, "reflectance_percent": {"450 nm": 48, "550 nm": 56, "633 nm": 61, "650 nm": 62}, "permittivity_at_633_nm": {"ε1": -6.8, "ε2": 17}, "interband_ε2": {"0.5 eV": 54, "0.75 eV": 37, "1 eV": 30, "1.25 eV": 32, "1.5 eV": 28, "2 eV": 17, "3 eV": 9.3, "5 eV": 7.4}, "plasmonic_quality_−ε1/ε2_at_633_nm": 0.39, "colour_CIELAB": {"L*": 80, "a*": 1, "b*": 8, "C*": 8}, "sunlight_absorbed_by_an_opaque_piece_percent": 40, "daylight_through_a_10_nm_film_percent": 30, "width_of_hyperbolic_range_eV": 0.0, "absorption_of_a_small_sphere_in_water_um2_per_um3": {"400 to 700 nm": 22, "700 to 1350 nm": 5.0}, "mean_interband_ε2_from_800_to_2500_nm": 36}, "structure": {"cell": {"a": 3.951, "c": 9.795}, "sites": [["Ca", "2g", 0, 0.5, 0.2565], ["Ni", "1a", 0, 0, 0], ["Ni", "2g", 0, 0.5, 0.6256], ["Ru", "1b", 0.5, 0.5, 0], ["Si", "1c", 0.5, 0.5, 0.5], ["Si", "1d", 0, 0, 0.5], ["Si", "2g", 0, 0.5, 0.8701]], "relaxed_in": "r²SCAN", "starting_structure": "a calculated one from the Alexandria database"}, "ground_state": {"method": "r²SCAN", "program": "dft", "energy_above_hull_meV_per_atom": 11, "magnetic_order": "none"}, "notes_on_the_results": {"notes": ["The free electrons' plasma energy is 4.23 eV (4.6 across c and 3.3 along c). The plasmon is given for light polarised across c, where the crystal conducts best. That polarisation's ε₁ first rises through zero at 4.36 eV, but with an ε₂ of 5.6 that is too damped to count as a plasmon. The lowest zero that is sharp, or has little loss, is the plasmon at 17.31 eV.", "Up to 8 eV, the mean ε₂ of the transitions between bands has a local peak of 54 at 0.5 eV. For light polarised across c, the ε₂ of the transitions between bands is already over 1 at 0.3 eV, the lowest energy that is looked at, so no onset is given. A clear window, in which it stays under 1 just above the plasmon, is looked for only where the plasmon lies under 5 eV.", "The absorption of a small sphere of it in water has no strong, clear peak between 0.5 and 5 eV, but rises to 51 μm² per μm³ by 5 eV. The sphere's plasmon needs ε₁ near −3.5 and a small ε₂.", "From 5.07 eV to 6.40 eV, ε₁ is negative for one polarisation and positive for another, and that is the widest of several such stretches. But to count as hyperbolic it has to be larger in size than ε₂ in both, and no such range is 0.05 eV wide. Within that stretch it comes nearest at 5.40 eV, where ε is 0.74 + 6.8i across c and −0.92 + 8.1i along c."]}, "run_times": {"this_property": ["r²SCAN single point with independent-particle optics (10 atoms, 384 k-points, 192-point k-mesh for the optics, 133 bands, k·p interpolation between the k-points): 78 s on 4 vCPUs (AMD EPYC)."]}}